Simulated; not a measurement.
{"formula": "Cs4AgAuBr2", "space_group": "I4/mmm", "property": "effective masses", "method": {"name": "r²SCAN+rVV10 without spin–orbit coupling or phonons, as the bare bands' conductivity masses, averaged over each edge's carriers at 300 K", "program": "The DFT code and BoltzTraP2 26.3.1", "known_error": "In our tests against HSE06 with spin–orbit coupling, r²SCAN's mean masses were 8% off for the electrons of 12 semiconductors and 13% off for the holes of nine, which were mostly too light."}, "notes": ["A carrier's mass is the harmonic mean over directions.", "The distance to the next band is the least at one k-point, among the states within 0.1 eV of the edge.", "Spin–orbit coupling on its heavy atoms can change the masses markedly.", "Coordinates of k are in the reciprocal axes of the conventional cell.", "The remaining notes are on the crystal's structure and ground state.", "r²SCAN+rVV10 puts Cu's and Ag's filled d levels too high, so such a compound's gap is typically 0.6 to 1.1 eV too narrow, and can close."], "values": {"electron_mass_mₑ": 0.49, "electron_masses_by_direction_mₑ": {"in the ab plane": 0.33, "along c": 10}, "electron_density_of_states_mass_mₑ": 1.5, "effective_density_of_conduction_states_at_300_K_per_cm3": 4.4e+19, "conduction_bottom_at": "zone-boundary point k = (0.5, 0.5, 0)", "distance_to_the_next_conduction_band_eV": 0.0, "hole_mass_mₑ": 0.66, "hole_masses_by_direction_mₑ": {"in the ab plane": 0.48, "along c": 2.5}, "hole_density_of_states_mass_mₑ": 1.1, "effective_density_of_valence_states_at_300_K_per_cm3": 2.9e+19, "valence_top_at": "zone-boundary point k = (0.5, 0.5, 0)", "distance_to_the_next_valence_band_eV": 1.31}, "structure": {"cell": {"a": 7.244, "c": 14.488}, "sites": [["Cs", "4c", 0, 0.5, 0], ["Cs", "4e", 0, 0, 0.2555], ["Ag", "2a", 0, 0, 0], ["Au", "2b", 0, 0, 0.5], ["Br", "4d", 0, 0.5, 0.25]], "relaxed_in": "r²SCAN+rVV10", "starting_structure": "a calculated one from the Alexandria database"}, "ground_state": {"method": "r²SCAN+rVV10", "program": "dft", "energy_above_hull_meV_per_atom": 115, "magnetic_order": "none"}, "notes_on_the_results": {"notes": ["The remaining notes are on the crystal's structure and ground state.", "The crystal's relaxation began in space group Fmmm with 8 atoms in the primitive cell, and ended within 0.03 Å of the higher symmetry of space group I4/mmm."]}, "run_times": {"this_property": ["r²SCAN+rVV10 single point with band energies (8 atoms, 32 k-points, bands at 20 k-points): 17 s on 4 vCPUs (Intel Xeon).", "r²SCAN+rVV10 single point with band energies, 5 runs (8 atoms, 32 k-points): from 4 s (bands at 84 k-points) to 24 s (bands at 320 k-points) on 16 vCPUs, summing to 74 s.", "BoltzTraP2, band interpolation and Boltzmann transport (8 atoms, 3 bands, 471 irreducible k-points): 9 s on 4 vCPUs (AMD EPYC).", "Together these used 21 vCPU-minutes."]}}